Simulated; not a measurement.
{"formula": "Rb3U2NpS6", "space_group": "C2/m", "property": "orbital make-up of the electronic states", "method": {"name": "r²SCAN+rVV10, with Löwdin's projections of the states", "program": "our DFT code", "known_error": "In our tests on 61 crystals, our DFT code and VASP agreed within 0.05 eV on a centre and 1 point on a share nine times in ten, but another choice of orbitals often changes a share by 10 to 60% of itself, and typically moves a centre by 0.1 eV, or by 0.3 for an early metal's d and 0.7 for a metal's p."}, "notes": ["Our DFT code projects the states on free atoms' orbitals, made orthogonal by Löwdin's method, and our own script averages over energy, so counts and shares are approximate.", "A shell's centre is the mean energy of the middle 80% of its filled states, over all its element's atoms, and its marks are the means around their 10% and 90% points. Its count includes its share of the bonds, so a formally empty shell has one too.", "Energies are from the Fermi level, and states are counted down to −12 eV, or −17 for Rb 4p, U 6d, Np 6d and S 3p. A shell may have gaps between its marks, so its centre is a mean and needn't be a level. Weight in a distant band can pull a mark far out, and the centre too.", "In reality the 5f states of U and Np are much changed by spin–orbit coupling and by correlation, which are left out, so their figures are only a rough guide.", "Densities of states are of both spins, and are converged to about 5%, except beside narrow peaks and in dips. Those at the Fermi level are averaged over about 0.1 eV, so beside a steep edge they take in its tail.", "The empty d shell of Rb isn't projected on, though those of Ca, Sr and Ba are. So the other atoms' figures take in part of that weight, and can read up to about a fifth higher than they would beside one of those three.", "The rest of the states lies in shells that aren't named, such as most elements' outer s, or in no orbital, as between the atoms. Most metals' empty p shells aren't projected on, so their neighbours' counts and shares take in part of that weight.", "The d shells of U and Np are wide enough to take in part of the neighbours' states, so their weight in the filled states and at the Fermi level can be too high.", "These states are calculated without spin–orbit coupling, which would split Rb 4p.", "The remaining notes are on the crystal's structure and ground state.", "A partly filled 5f shell has several states in r²SCAN, and a calculation can end in one that is up to 0.1 eV per atom above the lowest, with another gap and another ranking of the magnetic orders.", "The ground state's moments on uranium and neptunium are the spins alone, without the orbital moments that spin–orbit coupling brings. The real moments on uranium and neptunium, and their order, may be quite different, or they may vanish.", "r²SCAN puts the filled 5f levels of uranium and neptunium too high and the empty ones too low, which can close a gap, and then makes its magnetic order unreliable.", "r²SCAN+rVV10 can give a metal moments that are too large, or that the real one lacks, and can choose the wrong order."], "caution": "The crystal's structure or ground state is in some doubt; see the notes after the results.", "structure": {"cell": {"a": 7.175, "b": 12.427, "c": 8.018, "beta": 107.35}, "sites": [["Rb", "2a", 0, 0, 0], ["Rb", "4g", 0, 0.3336, 0], ["U", "4h", 0, 0.1667, 0.5], ["Np", "2d", 0, 0.5, 0.5], ["S", "4i", 0.2327, 0, 0.6988], ["S", "8j", 0.2331, 0.3332, 0.6989]], "relaxed_in": "r²SCAN+rVV10", "starting_structure": "a calculated one from the Alexandria database"}, "values": {"filled_shells": {"Rb 4p": {"electrons_per_atom": 6.0, "centre_eV": -12.51, "lower_mark_eV": -13.1, "upper_mark_eV": -12.3}, "U 6d": {"electrons_per_atom": 2.0, "centre_eV": null, "lower_mark_eV": null, "upper_mark_eV": -2.4}, "U 5f": {"electrons_per_atom": 3.1, "centre_eV": -0.56, "lower_mark_eV": -2.8, "upper_mark_eV": -0.1}, "Np 6d": {"electrons_per_atom": 2.0, "centre_eV": null, "lower_mark_eV": null, "upper_mark_eV": -2.1}, "Np 5f": {"electrons_per_atom": 4.1, "centre_eV": -1.35, "lower_mark_eV": -2.8, "upper_mark_eV": -1.2}, "S 3p": {"electrons_per_atom": 4.7, "centre_eV": -3.86, "lower_mark_eV": -4.9, "upper_mark_eV": -3.1}}, "states_at_the_fermi_level_per_eV_per_atom": 0.11, "mean_states_per_eV_per_atom_in_ranges_from_the_fermi_level": {"−1.5 to 0 eV": 0.56, "−0.3 to 0 eV": 0.63, "0 to 0.3 eV": 0.067, "0 to 1.5 eV": 0.74}, "shares_at_the_fermi_level_percent": {"U 5f": 75, "S 3p": 8, "U 6d": 7, "Np 5f": 4, "Np 6d": 3, "the rest": 3}, "states_at_the_fermi_level_per_eV_per_atom_of_its_element": {"U 6d": 0.045, "U 5f": 0.5, "Np 6d": 0.042, "Np 5f": 0.048, "S 3p": 0.018}}, "ground_state": {"method": "r²SCAN+rVV10", "program": "our DFT code", "energy_above_hull_meV_per_atom": null, "magnetic_order": "ferromagnetic", "kind_of_order_is_decided_in_this_method": false}, "notes_on_the_results": {"notes": ["Part of U 6d lies far down, among the s bands, which pull its lower mark down to −13.6 eV, and can pull its centre too, which comes out at −5.37 eV, so neither is given as a value.", "Part of Np 6d lies far down, among the s bands, which pull its lower mark down to −13.6 eV, and can pull its centre too, which comes out at −5.28 eV, so neither is given as a value.", "Within 1.5 eV of the Fermi level the density of states, per eV and atom and averaged over about 0.1 eV, is highest (1.68) at +0.80 eV. Unaveraged, it is under 0.002, as in a gap or a very light band, from about −1.15 to −0.70 eV.", "The remaining notes are on the crystal's structure and ground state.", "The magnetic order is undecided, since the lowest states are too close to rank with confidence.", "The ground state's bands, in r²SCAN+rVV10, touch or overlap only slightly, and that functional can close a real gap."]}, "run_times": {"this_property": ["Our DFT code, r²SCAN+rVV10 single point with density of states (12 atoms, 180 k-points, 1,089-point k-mesh for the density of states, spin-polarised): 3.8 min on 16 vCPUs (Intel Xeon)."]}}